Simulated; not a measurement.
{"formula": "SrCaZnSb2", "space_group": "Cmc2_1", "property": "second-order optical susceptibility", "method": {"name": "r²SCAN perturbation theory to third order, for the electrons at low frequency with the ions held, on the structure from r²SCAN+rVV10", "program": "The DFT code, with our own scripts for the figures over directions", "known_error": "The error of these figures isn't known, since our tests against measurement counted no such run."}, "notes": ["The response has local fields but no excitons, and keeps r²SCAN's own gap, which is about 0.4 eV on its k-mesh, though a mesh can miss the band edges.", "If spin–orbit coupling, which this response leaves out, makes the real gap narrower than r²SCAN's is without it, the electrons' response is probably larger, and if it closes or inverts the gap these values don't hold.", "The remaining notes are on the crystal's structure and ground state.", "With spin–orbit coupling a gap in r²SCAN+rVV10 is usually too narrow, so it needn't be nearer the real one than the gap without."], "caution": "Some of these results are doubtful; see the notes after them.", "values": {"powder_d_pm_per_V": null, "largest_d_with_pump_and_harmonic_polarised_alike_pm_per_V": null}, "structure": {"cell": {"a": 4.585, "b": 17.621, "c": 7.234}, "sites": [["Sr", "4a", 0, 0.202, 0], ["Ca", "4a", 0, 0.0168, 0.282], ["Zn", "4a", 0, 0.41, 0.1233], ["Sb", "4a", 0, 0.1629, 0.5261], ["Sb", "4a", 0, 0.4365, 0.5027]], "relaxed_in": "r²SCAN+rVV10", "starting_structure": "a calculated one from the Open Quantum Materials Database"}, "ground_state": {"method": "r²SCAN+rVV10", "program": "dft", "energy_above_hull_meV_per_atom": 0, "magnetic_order": "none"}, "notes_on_the_results": {"notes": ["This run failed a check, so its figures are only in these notes, as calculated, and aren't given as values. In r²SCAN+rVV10 the least direct gap is only 0.69 eV, under our limit of 0.7 eV, below which a response of third order depends strongly on the gap, and may not be converged.", "d = χ⁽²⁾/2 in pm/V, with x, y and z along a, b and c: d₃₃ = +159, d₃₁ = +77.7, d₃₂ = +1.95, and symmetry gives the rest.", "Kurtz and Perry's root mean square over orientations, as for a powder, is 93.2 pm/V. With the pump and its harmonic polarised alike, d reaches 159 pm/V, along c.", "The electrons' refractive index at low frequency is 3.347 for light polarised along a, 3.218 along b and 3.269 along c. Miller's ratio, the powder's d over the cube of the mean susceptibility of 9.75, is 0.101 pm/V. The run bounds its own numerical error at 0.10 pm/V in an entry of d.", "The remaining notes are on the crystal's structure and ground state.", "In r²SCAN+rVV10, a gap as narrow as this crystal's is often half the real one, or less."]}, "run_times": {"this_property": ["r²SCAN DFPT Raman tensors and χ⁽²⁾ with their ground state (10 atoms, 36 k-points, 972-point k-mesh for the density and further k-points of its own for the field's response): 14 min on 16 vCPUs (AMD EPYC)."]}}